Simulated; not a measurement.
{"material": "amorphous SiO₂/largely crystalline HfO₂ with an oxide layer of 75% V and 25% Dy", "family": "dipole layers between amorphous silica and largely crystalline hafnia", "design": {"dopant": "V", "codopant": "Dy", "share": 25}, "added_cations_1e14_per_cm2": {"Dy": 1.81, "V": 5.44}, "method": "Learned potentials made this structure. NEP89 quenched the two films, and PET-MAD relaxed them, and then, with every mass set to 25 u, melted the middle of the stack at 5000 K, held it at 3200 K for 4.5 ps, cooled it to 1400 K in 9 ps and then to 100 K, and relaxed it. r²SCAN in our DFT code at 500 eV (PAW, Γ point, dipole correction) then relaxed it for up to 12 steps, towards 0.12 eV/Å. Atoms tagged 0 stayed where the potentials put them, and those tagged 2 moved as one body. The undoped stacks' and crystalline oxides' values were calculated beforehand in our DFT code, with the same PAW files. A threshold shift is the vacuum step of a blank, which is the same stack with a layer of HfO₂, less this stack's. The learned potential is poor for open 4f shells, so it melted Y in place of Dy, and only the DFT relaxation tells the two apart. There Dy is trivalent, with its 4f electrons held in the core, so their levels are left out of the gap.", "check_against_measurements": "This method missed its check: for six elements, differences between mean shifts were 0.32 V off, where 0.25 was allowed and predicting no change gives 0.44. That supports a large change's direction, and not its size. The other quantities are unchecked. Measured with Dy alone, in other stacks: about −0.25 V from a 1 nm cap, of which an unknown share reached the interface (Van Elshocht et al., Journal of Vacuum Science and Technology B 27, 209, 2009). No measured shift was compared for V.", "limits": "There is no silicon channel, gate metal or fixed charge, and the layer was put at the interface by hand. The potentials have no explicit long-range electrostatics. PET-MAD's energies favour large dipoles more than r²SCAN's do, so it probably exaggerates differences between layers. The slab's free faces can set its gap. The melt's height is fixed by an assumed volume for each oxide, which the added thickness mostly repeats.", "note": "This is one small glass. Its step scatters from glass to glass by 0.6 to 1.2 V, depending on the layer, so only the mean of many is a prediction. A state's shares are as our DFT code divides it among the atoms, and another division would give other shares.", "caution": "Some of these results are doubtful; see the notes after them.", "zero_of_the_shifts": "The blank only adds HfO₂ to HfO₂, which should shift nothing, yet its vacuum step lies 0.26 ± 0.05 V from that of the stack with no layer, for an unknown cause. So the zero of these shifts is unsure by about that much, and those from the blank were mostly more negative than the measured ones. This layer's mean shift is negative from the blank and positive from the stack with no layer, so the calculation doesn't show which way it moves a threshold.", "threshold_shift_of_all_cells_V": {"mean": -0.246, "standard_error": 0.07, "cells": 124, "mean_from_the_stack_with_no_layer": 0.017}, "r2SCAN": {"vacuum_step_hafnia_less_silica_eV": -0.836, "slab_gap_eV": 2.129, "highest_filled_state_shares": {"Si": 0.0, "O": 0.95, "Hf": 0.05, "V": 0.0, "Dy": 0.0}, "lowest_empty_state_shares": {"Si": 0.02, "O": 0.28, "Hf": 0.0, "V": 0.69, "Dy": 0.01}, "threshold_shift_V": -0.943, "largest_force_left_eV_per_angstrom": 0.061, "dopants": {"Dy": {"effective_coordination_number": 5.95, "oxygen_bond_angstrom": 2.319, "share_of_its_oxygens_on_Si": 0.17, "share_of_its_oxygens_on_Hf": 0.5}, "V": {"effective_coordination_number": 3.78, "oxygen_bond_angstrom": 1.711, "share_of_its_oxygens_on_Si": 0.21, "share_of_its_oxygens_on_Hf": 0.54}}, "Si_O_Si_bridges": 44, "oxygens_on_one_Si": 8, "O_O_bonds": 0}, "structure_from_the_learned_potentials": {"cell_angstrom": [10.5, 10.5, 30.0], "elements": "Si O O Si O O O O O O O O O O Si O O O O Si O Si O Si O O O Si O O Si O Si Si O O O O O Si O O Si Si Si Si Si O O O O O O Si Si O O O Si Si Si Si O O O O O O Si Si O O O O O Hf O O Hf Hf O O O Hf Hf O Hf O Hf O O Hf O O O O O O O O O O Hf Hf O Hf O Hf Hf Hf O O Hf O O O O O O O O Hf O O O O O O Hf O O Hf O Hf Hf O Hf O Hf Hf Hf O O O V Dy O O O V V O O O O Dy O O O O O O V O V O O V O O", "tags": "01100000110010110111111101010010011001101110101111100110110000110000011012222112121222122211122222122121112111112111221112112121122211112221212211111111111111111111111111", "positions_angstrom": [[5.218, 5.362, 8.106], [1.857, 6.373, 11.506], [8.254, 3.963, 9.491], [4.324, 3.213, 6.217], [1.137, 1.319, 6.033], [6.629, 0.207, 6.235], [0.399, 10.289, 8.187], [4.559, 6.758, 7.547], [1.387, 3.401, 10.681], [2.914, 2.036, 12.223], [2.836, 3.386, 5.575], [2.194, 7.564, 6.763], [0.989, 8.158, 9.866], [7.838, 1.337, 8.353], [1.163, 2.424, 9.382], [10.178, 5.808, 10.148], [4.456, 1.588, 6.346], [9.256, 9.455, 10.017], [6.197, 6.482, 11.657], [9.6, 1.227, 13.468], [5.354, 5.163, 9.687], [4.726, 9.522, 9.439], [4.391, 10.333, 10.81], [7.039, 2.362, 12.243], [0.028, 6.51, 5.614], [1.96, 3.054, 16.042], [10.154, 7.907, 7.768], [0.527, 6.988, 10.902], [5.563, 3.87, 5.341], [4.366, 4.037, 7.64], [1.568, 3.027, 12.283], [4.326, 9.26, 6.394], [7.028, 4.199, 6.043], [8.919, 5.435, 9.178], [3.216, 6.801, 13.688], [3.38, 8.829, 8.759], [7.637, 2.713, 6.251], [5.838, 8.381, 9.741], [5.803, 1.521, 12.954], [1.472, 2.885, 6.312], [4.062, 4.953, 11.95], [7.846, 6.648, 9.563], [6.907, 7.508, 10.625], [0.607, 7.782, 6.445], [2.782, 5.682, 12.647], [0.201, 0.11, 6.566], [9.13, 9.093, 11.623], [6.45, 3.844, 11.885], [0.367, 2.119, 12.887], [9.786, 0.719, 14.994], [7.608, 8.55, 11.655], [1.792, 2.91, 7.903], [9.182, 0.542, 6.254], [5.522, 5.052, 11.308], [8.449, 2.328, 9.504], [9.522, 5.233, 7.664], [7.652, 1.804, 10.829], [1.937, 1.044, 9.915], [10.381, 8.952, 9.0], [7.81, 1.194, 6.751], [5.103, 0.162, 6.787], [3.623, 8.076, 7.334], [10.067, 2.149, 9.357], [8.285, 2.192, 13.274], [5.194, 0.178, 8.395], [0.514, 9.245, 5.73], [6.644, 5.122, 7.338], [0.252, 3.848, 5.838], [9.777, 5.136, 6.077], [5.077, 1.593, 14.427], [1.884, 4.365, 13.136], [8.309, 4.967, 5.355], [8.948, 7.437, 18.913], [5.417, 8.486, 22.834], [5.418, 5.766, 22.65], [1.92, 7.021, 24.232], [1.919, 5.767, 22.65], [5.041, 5.252, 18.935], [0.172, 8.596, 19.181], [5.415, 1.766, 24.223], [3.799, 5.262, 16.291], [3.665, 0.472, 24.588], [3.452, 9.831, 20.849], [7.166, 9.603, 23.12], [0.167, 4.358, 23.137], [1.914, 3.241, 22.841], [3.497, 8.72, 19.18], [7.164, 2.913, 24.657], [8.914, 1.766, 24.226], [8.917, 3.244, 22.845], [9.113, 10.056, 18.889], [3.981, 3.595, 19.286], [0.22, 1.896, 20.552], [7.166, 8.167, 24.654], [1.91, 0.517, 22.637], [8.921, 5.772, 22.656], [8.914, 0.519, 22.637], [1.919, 8.488, 22.833], [0.181, 7.126, 20.703], [0.165, 2.912, 24.659], [5.415, 0.515, 22.636], [7.032, 4.646, 21.001], [3.667, 4.356, 23.13], [1.878, 0.646, 20.519], [8.597, 2.101, 19.059], [5.38, 6.304, 20.531], [3.668, 8.169, 24.652], [1.876, 5.975, 20.454], [8.917, 6.028, 20.517], [9.356, 0.629, 16.967], [8.79, 4.489, 14.929], [5.783, 2.674, 19.452], [5.418, 7.019, 24.233], [5.299, 8.905, 15.431], [3.557, 7.172, 20.675], [3.537, 4.543, 21.003], [7.164, 0.471, 24.593], [3.67, 5.724, 24.605], [7.223, 7.154, 20.7], [8.647, 4.464, 19.234], [2.79, 1.941, 19.304], [3.668, 9.604, 23.116], [8.368, 2.379, 16.47], [2.622, 8.717, 16.35], [7.168, 5.724, 24.61], [1.944, 4.548, 18.748], [8.918, 8.49, 22.842], [0.167, 9.823, 20.929], [8.976, 0.712, 20.58], [5.417, 3.24, 22.838], [0.175, 5.725, 24.613], [1.914, 1.766, 24.224], [0.195, 4.594, 20.816], [7.366, 8.7, 19.259], [1.704, 4.811, 16.689], [5.435, 8.063, 19.129], [0.169, 9.606, 23.118], [0.162, 0.471, 24.593], [8.92, 7.022, 24.238], [10.384, 3.33, 19.094], [7.167, 4.358, 23.135], [1.798, 9.989, 18.843], [3.665, 2.913, 24.654], [0.172, 8.168, 24.652], [1.029, 8.23, 15.955], [2.557, 1.251, 17.051], [7.424, 9.835, 20.868], [2.24, 9.901, 12.279], [3.745, 0.714, 14.714], [5.682, 10.076, 16.522], [2.867, 0.55, 11.316], [10.082, 7.809, 11.956], [4.948, 3.22, 14.732], [0.35, 1.623, 17.728], [1.004, 8.751, 14.405], [3.291, 8.894, 14.2], [7.166, 9.73, 17.356], [4.354, 2.892, 17.303], [6.659, 4.537, 16.625], [4.387, 10.234, 17.695], [6.099, 1.028, 15.606], [1.875, 7.413, 18.849], [5.006, 4.085, 16.251], [10.418, 9.159, 16.999], [8.495, 4.06, 16.412], [10.175, 4.329, 17.22], [9.405, 10.39, 12.525], [7.298, 3.14, 19.988], [0.89, 6.505, 15.979], [7.489, 2.09, 21.241]]}, "structure_after_r2SCAN": {"cell_angstrom": [10.5, 10.5, 30.0], "elements": "Si O O Si O O O O O O O O O O Si O O O O Si O Si O Si O O O Si O O Si O Si Si O O O O O Si O O Si Si Si Si Si O O O O O O Si Si O O O Si Si Si Si O O O O O O Si Si O O O O O Hf O O Hf Hf O O O Hf Hf O Hf O Hf O O Hf O O O O O O O O O O Hf Hf O Hf O Hf Hf Hf O O Hf O O O O O O O O Hf O O O O O O Hf O O Hf O Hf Hf O Hf O Hf Hf Hf O O O V Dy O O O V V O O O O Dy O O O O O O V O V O O V O O", "tags": "01100000110010110111111101010010011001101110101111100110110000110000011012222112121222122211122222122121112111112111221112112121122211112221212211111111111111111111111111", "positions_angstrom": [[5.218, 5.362, 8.106], [1.856, 6.376, 11.451], [8.255, 3.968, 9.473], [4.324, 3.213, 6.217], [1.137, 1.319, 6.033], [6.629, 0.207, 6.235], [0.399, 10.289, 8.187], [4.559, 6.758, 7.547], [1.38, 3.455, 10.639], [2.916, 2.084, 12.166], [2.836, 3.386, 5.575], [2.194, 7.564, 6.763], [0.991, 8.181, 9.874], [7.838, 1.337, 8.353], [1.162, 2.456, 9.366], [10.181, 5.812, 10.122], [4.456, 1.588, 6.346], [9.208, 9.414, 9.971], [6.192, 6.469, 11.648], [9.603, 1.237, 13.354], [5.365, 5.159, 9.676], [4.732, 9.514, 9.431], [4.394, 10.303, 10.814], [7.042, 2.351, 12.17], [0.028, 6.51, 5.614], [1.977, 3.048, 15.804], [10.154, 7.907, 7.768], [0.513, 6.992, 10.881], [5.563, 3.87, 5.341], [4.366, 4.037, 7.64], [1.564, 3.062, 12.233], [4.326, 9.26, 6.394], [7.028, 4.199, 6.043], [8.915, 5.44, 9.171], [3.24, 6.816, 13.597], [3.38, 8.829, 8.759], [7.637, 2.713, 6.251], [5.833, 8.363, 9.72], [5.792, 1.476, 12.788], [1.472, 2.885, 6.312], [4.048, 4.933, 11.892], [7.841, 6.646, 9.557], [6.896, 7.497, 10.615], [0.607, 7.782, 6.445], [2.786, 5.69, 12.584], [0.201, 0.11, 6.566], [9.097, 9.082, 11.581], [6.458, 3.839, 11.843], [0.35, 2.149, 12.78], [9.84, 0.698, 14.846], [7.576, 8.549, 11.649], [1.792, 2.91, 7.903], [9.182, 0.542, 6.254], [5.523, 5.042, 11.291], [8.462, 2.34, 9.475], [9.522, 5.233, 7.664], [7.676, 1.797, 10.781], [1.969, 1.088, 9.868], [10.381, 8.952, 9.0], [7.81, 1.194, 6.751], [5.103, 0.162, 6.787], [3.623, 8.076, 7.334], [10.076, 2.159, 9.328], [8.27, 2.181, 13.214], [5.194, 0.178, 8.395], [0.514, 9.245, 5.73], [6.644, 5.122, 7.338], [0.252, 3.848, 5.838], [9.777, 5.136, 6.077], [5.064, 1.608, 14.25], [1.868, 4.397, 13.1], [8.309, 4.967, 5.355], [8.966, 7.446, 18.625], [5.441, 8.537, 22.523], [5.442, 5.818, 22.339], [1.944, 7.073, 23.921], [1.943, 5.819, 22.339], [5.057, 5.272, 18.606], [0.186, 8.618, 18.902], [5.439, 1.817, 23.912], [3.795, 5.281, 16.024], [3.689, 0.524, 24.277], [3.465, 9.884, 20.545], [7.19, 9.655, 22.809], [0.191, 4.41, 22.826], [1.938, 3.292, 22.53], [3.512, 8.75, 18.904], [7.187, 2.965, 24.346], [8.938, 1.818, 23.915], [8.94, 3.296, 22.534], [9.117, 10.063, 18.621], [3.984, 3.63, 18.975], [0.212, 1.929, 20.243], [7.19, 8.219, 24.343], [1.934, 0.569, 22.326], [8.944, 5.824, 22.345], [8.937, 0.57, 22.326], [1.942, 8.54, 22.522], [0.196, 7.158, 20.414], [0.188, 2.964, 24.348], [5.439, 0.567, 22.325], [7.051, 4.67, 20.678], [3.69, 4.407, 22.819], [1.882, 0.681, 20.218], [8.578, 2.09, 18.713], [5.38, 6.323, 20.216], [3.692, 8.221, 24.342], [1.89, 6.015, 20.15], [8.931, 6.048, 20.212], [9.313, 0.7, 16.778], [8.795, 4.563, 14.622], [5.772, 2.693, 19.193], [5.441, 7.071, 23.922], [5.285, 8.915, 15.194], [3.565, 7.212, 20.381], [3.577, 4.592, 20.687], [7.187, 0.523, 24.282], [3.694, 5.776, 24.294], [7.235, 7.168, 20.409], [8.668, 4.463, 18.934], [2.783, 1.98, 18.998], [3.691, 9.656, 22.805], [8.387, 2.438, 16.147], [2.594, 8.78, 16.117], [7.192, 5.776, 24.299], [1.964, 4.577, 18.428], [8.942, 8.542, 22.531], [0.187, 9.864, 20.632], [8.981, 0.743, 20.286], [5.441, 3.292, 22.527], [0.199, 5.777, 24.302], [1.937, 1.817, 23.914], [0.222, 4.633, 20.5], [7.375, 8.701, 18.992], [1.704, 4.816, 16.381], [5.445, 8.07, 18.843], [0.192, 9.658, 22.807], [0.186, 0.523, 24.282], [8.944, 7.074, 23.927], [10.41, 3.352, 18.793], [7.19, 4.41, 22.824], [1.807, 10.026, 18.546], [3.688, 2.965, 24.343], [0.195, 8.22, 24.341], [1.001, 8.264, 15.706], [2.544, 1.223, 16.793], [7.434, 9.864, 20.575], [2.164, 9.978, 12.174], [3.733, 0.74, 14.559], [5.68, 10.084, 16.287], [2.887, 0.597, 11.26], [10.042, 7.795, 11.92], [4.956, 3.241, 14.482], [0.357, 1.646, 17.473], [1.006, 8.776, 14.154], [3.29, 8.923, 14.026], [7.161, 9.722, 17.1], [4.402, 2.894, 17.015], [6.679, 4.572, 16.347], [4.396, 10.256, 17.455], [6.109, 1.049, 15.405], [1.883, 7.439, 18.553], [5.02, 4.124, 15.997], [10.4, 9.176, 16.743], [8.511, 4.117, 16.105], [10.188, 4.349, 16.913], [9.401, 10.412, 12.408], [7.308, 3.161, 19.669], [0.881, 6.547, 15.714], [7.52, 2.135, 20.934]]}, "notes_on_the_results": {"known_limit": "Where our DFT code holds a lanthanide's 4f shell in the core, it uses pslibrary's PAW files with an added f projector. That projector was set by agreement with VASP, so a repeat in VASP isn't wholly independent. "}, "run_times": ["melt and quench of 2 cells with the learned potential PET-MAD, 64 runs (170 atoms): 2,067 to 5,485 s each on 4 vCPUs (AMD EPYC, Intel Xeon).", "r²SCAN relaxation in our DFT code, 127 runs (170 atoms): 118 to 1,572 s each on 16 vCPUs (AMD EPYC, Intel Xeon).", "HSE06 single point in our DFT code, 4 runs (170 atoms): 917 to 1,765 s each on 16 vCPUs (AMD EPYC, Intel Xeon)."]}